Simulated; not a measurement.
{"formula": "C10H8N2O8Se2V2", "space_group": "P-1", "property": "altermagnetism and spin splitting", "method": {"name": "r²SCAN+rVV10", "program": "dft", "known_error": "Its classing of a given order agreed with a second analysis for all 137 antiferromagnets in our tests, so it is as sure as the calculated order and structure."}, "notes": ["The remaining notes are on the crystal's structure and ground state.", "Without a U, the gap in r²SCAN+rVV10 of a compound with moments on an open d shell can be several times too narrow.", "r²SCAN+rVV10 can choose the wrong magnetic order, or give one to a crystal that really has none."], "values": {"is_altermagnet": false, "largest_spin_moment_within_a_sphere_μB": 0.66}, "structure": {"cell": {"a": 7.048, "b": 10.835, "c": 10.909, "alpha": 115.17, "beta": 106.62, "gamma": 93.54}, "sites": [["N", "2i", 0.0134, 0.3064, 0.1138], ["N", "2i", 0.0319, 0.804, 0.5731], ["H", "2i", 0.0429, 0.4045, 0.5774], ["H", "2i", 0.1028, 0.8951, 0.9362], ["H", "2i", 0.1355, 1.0095, 0.7279], ["H", "2i", 0.1559, 0.5074, 0.1788], ["H", "2i", 0.2266, 0.0616, 0.178], ["H", "2i", 0.2843, 0.544, 0.528], ["H", "2i", 0.472, 0.9786, 0.8431], ["H", "2i", 0.4962, 0.4801, 0.2892], ["V", "2i", 0.2594, 0.1738, 0.5334], ["V", "2i", 0.2687, 0.6784, 0.0094], ["C", "2i", 0.035, 0.1839, 0.1137], ["C", "2i", 0.0738, 0.676, 0.5186], ["C", "2i", 0.1754, 0.9084, 0.6876], ["C", "2i", 0.1788, 0.4094, 0.1787], ["C", "2i", 0.2196, 0.16, 0.1753], ["C", "2i", 0.2567, 0.6483, 0.5776], ["C", "2i", 0.3637, 0.8894, 0.7508], ["C", "2i", 0.3693, 0.3933, 0.2418], ["C", "2i", 0.3931, 0.2659, 0.2399], ["C", "2i", 0.4077, 0.7571, 0.6962], ["O", "2i", 0.1631, 0.231, 0.6942], ["O", "2i", 0.1646, 0.7536, 0.1656], ["O", "2i", 0.1953, 0.9968, 0.3651], ["O", "2i", 0.1978, 0.4909, 0.8555], ["O", "2i", 0.3893, 0.2974, 0.5307], ["O", "2i", 0.4098, 0.79, 0.9969], ["O", "2i", 0.4725, 0.1036, 0.6363], ["O", "2i", 0.4723, 0.6144, 0.126], ["Se", "2i", 0.2858, 0.3509, 0.8697], ["Se", "2i", 0.2848, 0.8487, 0.3491]], "relaxed_in": "r²SCAN+rVV10", "starting_structure": "a measured one from the Crystallography Open Database"}, "ground_state": {"method": "r²SCAN+rVV10", "program": "dft", "energy_above_hull_meV_per_atom": 292, "magnetic_order": "antiferromagnetic"}, "notes_on_the_results": {"notes": ["In the calculated order, spins are parallel out to 4.64 Å, and opposed in all of the V1–V1 pairs at 4.75 Å and in all of the V2–V2 pairs at 5.14 Å. An element's sites are numbered as they come in the structure. The real crystal's pattern can be another.", "It isn't an altermagnet, since a translation takes one spin's atoms to the other's, which makes the two spins' bands the same at every k-point. None of the orders that were searched is one."]}}